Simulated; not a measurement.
{"formula": "Li2Ti2Ir2GaSi", "space_group": "P-4m2", "property": "magnetic ground state among collinear orders", "method": {"name": "r²SCAN", "program": "dft", "known_error": "On metals with no moment on V to Ni or in an f shell in our tests, it told rightly whether a magnet has a net moment or is an antiferromagnet in 4 of 7, gave moments to 7 of 18 that have no magnetic order, and made weak magnets' moments several times too large. Its competing phases and elements may have used any of our builds. Put on one zero, their energies agreed within 0.13 meV per atom in nine of ten, but about one magnetic run in fifty ended in another state."}, "notes": ["The moments are spins alone, and a site's is that within a sphere whose radius is about 0.4 of its atom's shortest bond.", "A label such as Ti1 counts that element's sites, in the structure's order.", "The values with spin–orbit coupling rest on a further run, with no atom moved and the spins started along c. All the others leave it out."], "caution": "Some of these results are doubtful; see the notes after them.", "values": {"magnetic_order": "ferromagnetic", "kind_of_order_is_decided_in_this_method": false, "net_moment_μB_per_formula_unit": 0.29, "magnetisation_T": 0.031, "site_moments_μB": {"Ti1": 0.07, "Ti2": 0.09}, "spin_polarisation_at_fermi_level_percent": -12, "with_spin_orbit": {"net_spin_moment_μB_per_formula_unit": 0.0}, "without_it_on_the_same_k_points": {"net_spin_moment_μB_per_formula_unit": 0.3}, "list_of_orders": [{"order": "parallel spins", "energy_meV_per_magnetic_atom": -1.3}, {"order": "no moments", "energy_meV_per_magnetic_atom": 0}]}, "structure": {"cell": {"a": 4.246, "c": 6.024}, "sites": [["Li", "2g", 0, 0.5, 0.2522], ["Ti", "1a", 0, 0, 0], ["Ti", "1c", 0.5, 0.5, 0.5], ["Ir", "2g", 0, 0.5, 0.7405], ["Ga", "1b", 0.5, 0.5, 0], ["Si", "1d", 0, 0, 0.5]], "relaxed_in": "r²SCAN", "starting_structure": "a calculated one from the Open Quantum Materials Database"}, "ground_state": {"method": "r²SCAN", "program": "dft", "energy_above_hull_meV_per_atom": 0}, "notes_on_the_results": {"notes": ["By their coarse meshes of k-points, the list's energies can be several meV off.", "The polarisation is averaged over about 0.1 eV, and is negative since it favours the minority spin.", "The magnetic order is undecided, since the lowest states are too close to rank with confidence. The values are for one of them. DFT often gives a metal weak moments that the real one lacks, so this one's may not be real.", "This is the lowest state found from ten collinear starts. The list's distances and energies, per Ti, are from rougher runs with fewer k-points, on the structure relaxed from parallel spins. With the full k-points, and relaxed only where that promised a gain, the best other state lies 0.4 meV per Ti higher.", "It isn't a half-metal: the majority spin has a gap of 1.00 eV, but the Fermi level lies 0.27 eV below it.", "Its states at the Fermi level have no value with spin–orbit coupling, since the ground state and the further runs with it and without it don't all have the same net moment, which may or may not be the coupling's doing.", "The moments vanish in a run with spin–orbit coupling, so the magnetic order that is given may exist only without it."]}}